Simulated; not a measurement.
{"formula": "AgIrS2", "space_group": "R-3m", "property": "orbital make-up of the electronic states", "method": {"name": "r²SCAN, with Löwdin's projections of the states", "program": "our DFT code", "known_error": "In our tests on 61 crystals, our DFT code and VASP agreed within 0.05 eV on a centre and 1 point on a share nine times in ten, but another choice of orbitals often changes a share by 10 to 60% of itself, and typically moves a centre by 0.1 eV, or by 0.3 for an early metal's d and 0.7 for a metal's p."}, "notes": ["Our DFT code projects the states on free atoms' orbitals, made orthogonal by Löwdin's method, and our own script averages over energy, so counts and shares are approximate.", "A shell's centre is the mean energy of the middle 80% of its filled states, over all its element's atoms, and its marks are the means around their 10% and 90% points. Its count includes its share of the bonds, so a formally empty shell has one too.", "Energies are from the valence-band top, and states are counted down to −12 eV, or −17 for S 3p. A shell may have gaps between its marks, so its centre is a mean and needn't be a level. Weight in a distant band can pull a mark far out, and the centre too.", "The shares of the highest filled and the lowest empty state are means over any states that are degenerate with them. Those within 0.3 eV can differ, since a flatter band nearby can outweigh that state.", "These states are calculated without spin–orbit coupling, which would split Ir 5d.", "The remaining notes are on the crystal's structure and ground state.", "r²SCAN puts Cu's and Ag's filled d levels too high, so such a compound's gap is typically 0.6 to 1.1 eV too narrow, and can close."], "caution": "Some of these results are doubtful; see the notes after them.", "values": {"filled_shells": {"Ag 4d": {"electrons_per_atom": 9.8, "centre_eV": -3.91, "lower_mark_eV": -5.2, "upper_mark_eV": -2.9}, "Ir 5d": {"electrons_per_atom": 7.6, "centre_eV": -2.64, "lower_mark_eV": -5.9, "upper_mark_eV": -0.6}, "S 3p": {"electrons_per_atom": 4.5, "centre_eV": -4.19, "lower_mark_eV": -6.7, "upper_mark_eV": -0.9}}, "shares_within_0.3_eV_of_the_valence_band_top_percent": {"Ir 5d": 55, "S 3p": 40, "Ag 4d": 2, "the rest": 4}, "shares_within_0.3_eV_of_the_conduction_band_bottom_percent": {"Ir 5d": 38, "S 3p": 15, "Ag 4d": 4, "the rest": 43}, "shares_of_the_highest_filled_state_percent": {"Ir 5d": 55, "S 3p": 41, "Ag 4d": 1, "the rest": 3}, "shares_of_the_lowest_empty_state_percent": {"Ir 5d": 40, "S 3p": 11, "Ag 4d": 4, "the rest": 45}}, "structure": {"cell": {"a": 3.571, "c": 21.307}, "sites": [["Ag", "3a", 0, 0, 0], ["Ir", "3b", 0, 0, 0.5], ["S", "6c", 0, 0, 0.1117]], "relaxed_in": "r²SCAN", "starting_structure": "a calculated one from the Alexandria database"}, "ground_state": {"method": "r²SCAN", "program": "our DFT code", "energy_above_hull_meV_per_atom": 0, "magnetic_order": "none"}, "notes_on_the_results": {"notes": ["The rest of the states lies in shells that aren't named, such as most elements' outer s, or in no orbital, as between the atoms. At the conduction-band bottom it is so large that the named shells are a poor description. Most metals' empty p shells aren't projected on, so their neighbours' counts and shares take in part of that weight."]}, "run_times": {"this_property": ["Our DFT code, r²SCAN single point with density of states (4 atoms, 8×8×8 k-mesh, 18×18×18 k-mesh for the density of states): 19 s on 4 vCPUs (AMD EPYC)."]}}